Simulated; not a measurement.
{"material": "amorphous Ni₅₆Y₃₆Si₈", "nominal_atomic_percent": {"Ni": 56.0, "Si": 8.0, "Y": 36.0}, "how_its_cells_were_made": "The learned potential PET-MAD-S 1.6 cooled 6 melts of about 100 atoms (starting temperature 2000 to 2200 K) at 22 to 25 K/ps, with its pressure corrected to DFT's, to 45% of their starting temperature, and then to 300 K in a few ps. VASP, in r²SCAN at one k-point, without spin, then relaxed each glass's atoms and volume at 0 K. So fast a quench leaves more disorder than a real glass has, and the composition may really crystallise or unmix.", "cell": "Number 6 of 6. One cell's values scatter about the glass's.", "atoms_in_the_cell": {"Ni": 56, "Si": 8, "Y": 36}, "structure": {"method": "A learned potential's quench, relaxed in r²SCAN by VASP.", "cubic_cell_side_angstrom": 12.047, "positions_angstrom": {"Ni": [[10.44, 5.99, 11.3], [4.0, 8.43, 6.36], [5.02, 9.45, 0.0], [11.11, 10.47, 2.77], [3.13, 6.24, 5.19], [10.79, 7.94, 2.73], [6.07, 9.66, 7.38], [5.28, 5.07, 4.64], [6.3, 3.95, 10.94], [2.71, 10.46, 11.91], [9.72, 10.07, 10.71], [2.76, 9.63, 4.72], [6.44, 8.57, 1.74], [11.26, 6.87, 5.1], [3.34, 6.58, 9.85], [7.48, 4.4, 4.47], [0.82, 10.8, 5.61], [11.86, 6.93, 0.84], [3.22, 3.76, 4.61], [6.51, 1.41, 10.66], [1.37, 8.81, 9.62], [7.48, 5.0, 9.07], [1.38, 0.58, 6.98], [2.14, 0.04, 1.62], [1.82, 5.8, 1.43], [4.41, 6.81, 1.42], [8.17, 5.38, 11.39], [5.06, 5.28, 8.96], [8.67, 9.62, 7.67], [9.68, 11.4, 0.84], [9.2, 3.57, 3.07], [7.62, 8.88, 5.65], [1.83, 10.47, 7.72], [10.34, 2.12, 9.93], [0.93, 0.36, 11.44], [8.53, 0.35, 10.99], [9.48, 5.37, 1.43], [2.7, 4.47, 8.82], [8.57, 2.45, 5.38], [9.52, 7.62, 6.51], [9.33, 11.88, 8.83], [6.04, 0.02, 3.81], [7.02, 2.26, 2.89], [3.19, 6.52, 7.58], [5.43, 9.91, 5.06], [4.13, 4.52, 6.73], [6.06, 2.39, 0.63], [8.97, 9.69, 2.51], [1.96, 3.52, 2.23], [3.19, 0.34, 8.59], [11.4, 0.28, 4.44], [11.28, 8.11, 10.76], [2.95, 2.36, 6.77], [11.38, 3.8, 8.5], [5.65, 0.14, 8.5], [6.7, 4.29, 6.85]], "Si": [[1.2, 10.91, 3.34], [7.11, 9.88, 3.62], [9.68, 4.42, 9.82], [10.72, 2.54, 4.39], [1.86, 11.05, 9.91], [2.09, 2.05, 0.46], [3.42, 5.26, 2.94], [10.78, 0.19, 10.96]], "Y": [[6.24, 6.86, 7.01], [4.25, 2.0, 2.42], [8.57, 6.92, 3.85], [8.94, 8.01, 0.53], [3.98, 9.25, 9.03], [5.07, 7.58, 3.89], [7.11, 10.39, 9.86], [8.7, 2.73, 0.3], [1.22, 8.1, 6.63], [1.28, 2.1, 9.33], [6.55, 4.94, 1.84], [5.65, 2.43, 5.37], [10.35, 9.68, 5.13], [4.79, 2.7, 8.72], [1.19, 4.5, 6.36], [3.67, 4.41, 11.7], [0.59, 6.14, 9.4], [1.59, 1.62, 4.46], [11.32, 10.21, 8.61], [9.6, 4.77, 6.54], [4.18, 0.39, 11.21], [12.03, 4.03, 11.94], [10.82, 1.3, 6.97], [4.06, 10.43, 2.48], [11.67, 5.01, 3.13], [6.97, 11.45, 1.03], [5.93, 6.98, 11.02], [2.5, 7.84, 11.94], [9.18, 7.32, 9.16], [8.89, 0.47, 3.41], [8.0, 2.3, 8.58], [11.65, 1.16, 1.78], [7.51, 11.68, 6.44], [0.0, 9.95, 0.4], [1.44, 7.85, 3.29], [3.91, 11.58, 6.21]]}}, "density": {"method": "The volume that VASP's r²SCAN gave after the learned potential's quench.", "known_error": "Against 31 measured amorphous metals it was 3% high on average, and its root-mean-square error in a change was 9%.", "g_per_cm3": 6.37}, "resistivity": {"method": "Calculated by the Kubo–Greenwood formula, in r²SCAN without spin, by our plane-wave PAW DFT code, at 500 eV on a shifted 3×3×3 mesh. The formula's delta function is broadened to a half-width of 0.1 eV at 1/e of its height. The conductivity is averaged over the axes. The structure is VASP's relaxed one, with no thermal motion, so the temperature enters only by the Fermi function. Spin–orbit coupling, localisation beyond the cell, and a real sample's impurities, voids and surfaces are left out.", "known_error": "It narrowly missed our bar on 93 measured amorphous metals with under 40% of Mn, Fe and Co. It was about 10% low on average, and the root-mean-square error of the logarithm was 26% (32% among films), against 53% for one constant. By a split made afterwards, the 71 that are based on transition metals give 21% against 28%, with 83% of clearly different pairs in the right order, where our bar is 85%. All ten that measure over 300 µΩ cm came out at 0.4 to 0.7 of that. Only one of the 93 held nitrogen, and none was a boride or phosphide of an early transition metal.", "cautions": ["Some of these results are doubtful; see the notes after them."], "at_300_k_microohm_cm": 182.0, "at_other_broadenings_microohm_cm": {"0.05 eV": 194.0, "0.2 eV": 179.0, "0.4 eV": 184.0}, "notes_on_the_results": {"cautions": ["In this cell, the program found no broadening at which the conductivity is level at 300 K.", "Among the checked alloys that were calculated at 100 to 200 µΩ cm, one constant did as well as this method (22%), so a small difference from another such alloy may not be real."]}}, "density_of_states": {"method": "Our sums over the same levels, in r²SCAN without spin, by our plane-wave PAW DFT code, each broadened by exp(−x²/s²) with s = 0.15 eV, and counting both spins.", "known_error": "It wasn't checked against measurements. A measured Sommerfeld coefficient is larger than the bare one, by the electrons' coupling to vibrations and spins.", "at_the_fermi_level_per_ev_and_atom": 0.67}, "run_times": ["r²SCAN ground state and Kubo–Greenwood sums in our DFT code (100 atoms): 315 s on 16 vCPUs (AMD EPYC)."]}